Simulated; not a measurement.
{"formula": "Bi2MgO5", "space_group": "Pbca", "property": "point defect", "of": {"defect": "F on O's site", "site": ["O", "8c", 0.3197, 0.1699, 0.2714]}, "method": {"name": "HSE06 supercell at one k-point, with the atoms held where r²SCAN left them after a search in PBEsol, and corrected for its size", "program": "VASP 6.6.1, with our DFT code for the band gap and the permittivities, and pydefect 0.10.1 for the correction"}, "notes": ["Only the nearest neighbours are listed, so longer bonds may be left out.", "A shallow level's depth isn't the hybrid's own, since the model takes its mass and permittivity from the study in r²SCAN."], "caution": "Some of these results are doubtful; see the notes after them.", "structure": {"cell": {"a": 5.506, "b": 16.031, "c": 10.122}, "sites": [["Bi", "8c", 0.1134, 0.2478, 0.137], ["Bi", "8c", 0.1042, 0.0648, 0.8834], ["Mg", "8c", -0.053, 0.5987, 0.1438], ["O", "8c", 0.0262, 0.6797, 0.6889], ["O", "8c", 0.1049, 0.5119, 0.7694], ["O", "8c", 0.1806, 0.6353, 0.0058], ["O", "8c", 0.1871, 0.5512, 0.4811], ["O", "8c", 0.3197, 0.1699, 0.2714]], "relaxed_in": "r²SCAN", "starting_structure": "a calculated one from the Materials Project"}, "values": {"host_band_gap_eV": 1.66, "stable_charges": [1, 0], "transition_levels": [{"charges": "+1/0", "above_valence_band_eV": 1.65, "below_conduction_band_eV": 0.02, "kind": "shallow donor"}]}, "ground_state": {"method": "r²SCAN", "program": "our DFT code", "energy_above_hull_meV_per_atom": 34, "magnetic_order": "none"}, "notes_on_the_results": {"notes": ["Charges from +1 to −1 were calculated, in a supercell of 128 atoms whose images lie 11.0 Å apart. There, at one mean-value k-point, away from Γ, VASP relaxed twelve defect structures with PBEsol, and then, with r²SCAN, the best at each charge that the defect held. A relaxation stops, often at its first step in the second functional, once it is predicted to gain under 4 meV more in the first or 8 meV in the second, and that gain is counted. One that runs out of steps may have up to 50 meV left. The size correction (after Kumagai and Oba) uses a static permittivity of 16 to 22 by axis. Of three sites it is on the one that is lowest at a charge of +1, by 0.02 and 0.14 eV in PBEsol. Its other charges were started only there, and on another site its levels may differ. Of the five sites that O has, only three were calculated.", "VASP then ran HSE06 on two of the defect's structures and on the perfect cell, with the atoms held. Those are the states that were stable in r²SCAN or might become so, and the hybrid hasn't tested any other charge. The valence-band top is the perfect cell's highest level, moved by r²SCAN's step from its k-point to the true top, and the gap of 1.7 eV is HSE06's by our DFT code. These values leave out spin–orbit coupling, which hardly changes the ground state's gap.", "As the Fermi level rises through the gap, the defect's charge goes from +1 to 0. (+1/0) is shallow: no deeper state of its electron was found, and a hydrogen-like model with a calculated band mass of 0.44 free-electron masses binds it by roughly 0.018 eV. No negative state was found to be stable in the gap.", "Counting from the valence-band top, the study from r²SCAN's energies, in the same gap, has (+1/0) shallow, about 0.018 eV from the conduction-band bottom by a hydrogen-like model.", "At a charge of +1, it has 2 Mg at 2.04 to 2.17 Å and 2 Bi at 2.47 Å, where O had 2 Mg at 2.05 to 2.15 Å and 2 Bi at 2.17 to 2.24 Å.", "In HSE06 some of the charge is in a band at a charge of 0, so that state is left out.", "At a charge of −1 the extra electrons spread widely from each of the search's usual starting structures that settled in PBEsol, whose conduction band lies too low. So four distorted starting structures were relaxed again at a k-point where that band lies 0.28 eV higher. None gave a settled structure with those electrons localised in the gap. A DX centre isn't ruled out.", "These further numbers aren't settled. A state at a charge of 0 isn't counted, since some of the charge is in a band. If it is counted, then by HSE06's own states, at +1 and 0, (+1/0) lies 0.15 eV inside the conduction band. The energy of so spread an electron depends on the cell. At its one k-point, the perfect crystal's lowest empty level lies 0.30 eV above the conduction-band bottom, and the electron gains up to 0.07 eV by exchange with itself.", "The remaining notes are on the crystal's structure and ground state.", "The crystal's relaxation moved far from the starting structure.", "At its size, the gap in r²SCAN is typically 20 to 40% too narrow, by our tests, and can be under half the real one."], "on_the_method": {"known_error": "Twenty donors' levels were 0.13 eV from measured ones on average, but the eight deeper than 0.1 eV were 0.3 off and the worst 1.2."}}, "run_times": {"this_property": ["Our DFT code, r²SCAN single point (64 atoms, 12 k-points): 30 s on 4 vCPUs (Intel Xeon Platinum 8488C).", "Our DFT code, HSE06 single point with band energies (64 atoms, 8 k-points, bands at 1 k-point): 5.0 min on 32 vCPUs (AMD EPYC).", "Our DFT code, r²SCAN single point with band energies (64 atoms, 30 k-points, bands at 4 k-points): 49 s on 4 vCPUs (Intel Xeon 6975P-C).", "Our DFT code, r²SCAN DFPT Γ-point phonons, permittivity and Born charges with their ground state (64 atoms, 30 k-points, further k-points of its own for the field's response): 24 min on 16 vCPUs (AMD EPYC).", "pydefect, finite-size charge corrections, 15 runs: 2 to 15 s each on 4 vCPUs, summing to 52 s.", "Its runs, timed or not, include those on the perfect crystal, and the semilocal search for the defect's structures."]}}